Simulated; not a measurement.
{"formula": "ZrMo2O8", "space_group": "C2/m", "property": "band gap under pressure", "method": {"name": "r²SCAN+rVV10, from cells of slightly less and more volume with the shape and atoms relaxed, at 0 K", "program": "dft", "known_error": "In our tests of r²SCAN on nine mostly stiff crystals without moments, the gap's dE/d ln V was on average 1.0 eV from the measured one and its dE/dP 7 meV per GPa, though a soft crystal's error per GPa can be many times that."}, "notes": ["The remaining notes are on the crystal's structure and ground state.", "In a wide-gap oxide of Ti, V, Nb, Ta, Mo or W, the gap in r²SCAN+rVV10 is typically 0 to 15% below the measured edge of absorption, by our tests."], "caution": "Some of these results are doubtful; see the notes after them.", "values": {"gap_slope_with_pressure_meV_per_GPa": -33.3, "gap_slope_with_log_volume_eV": 0.69, "least_direct_gap_slope_with_log_volume_eV": 0.36, "hydrostatic_bulk_modulus_GPa": 20.7}, "measured": ["Measured: bulk modulus 19.1 GPa (δ)."], "structure": {"cell": {"a": 9.713, "b": 6.024, "c": 5.384, "beta": 94.35}, "sites": [["Zr", "2a", 0, 0, 0], ["Mo", "4i", 0.3452, 0, 0.3171], ["O", "4i", 0.1612, 0, 0.2839], ["O", "4i", 0.3882, 0, 0.6324], ["O", "8j", 0.107, 0.2446, 0.8243]], "relaxed_in": "r²SCAN+rVV10", "starting_structure": "a calculated one from the Materials Project"}, "ground_state": {"method": "r²SCAN+rVV10", "program": "dft", "energy_above_hull_meV_per_atom": 26, "band_gap_eV": 3.31, "magnetic_order": "none"}, "notes_on_the_results": {"notes": ["With 2% less and more volume (steps of 0.02 in ln V), and the shape and atoms relaxed, the pressure changes by +0.47 and −0.36 GPa, which is a bulk modulus of 20.7 GPa. Each 1% of volume changes a by 0.27%, b by −0.07% and c by 0.80%, and the angles too.", "The r²SCAN+rVV10 gap changes by −12 meV when squeezed and by +16 meV when stretched, so dE/d ln V is 0.69 eV and dE/dP is −33.3 meV per GPa.", "The least direct gap changes by −6 meV when squeezed and by +9 meV when stretched, so its dE/d ln V is 0.36 eV and its dE/dP is −17.6 meV per GPa.", "A slope of under 1 eV in the volume is within the method's error, so even its sign is unsure.", "The remaining notes are on the crystal's structure and ground state.", "The crystal's relaxation moved far from the starting structure.", "The crystal lies 26 meV per atom above another structure of this formula, a measured one (COD 1540280) in space group C2/c."]}, "run_times": {"this_property": ["r²SCAN+rVV10 relaxation in a fixed cell, 7 runs (11 atoms, 240 k-points): from 6 s (1 step) to 60 s (9 steps) on 16 vCPUs, summing to 3.0 min.", "r²SCAN+rVV10 single point with band energies, 3 runs (11 atoms, 72 k-points, bands at 77 k-points): 4 to 5 s each on 16 vCPUs (AMD EPYC), summing to 13 s.", "Together these used 51 vCPU-minutes."]}}